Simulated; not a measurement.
{"formula": "GaSnMoO6", "space_group": "P4_2nm", "property": "Mössbauer parameters", "of": {"nucleus": "119Sn"}, "method": {"name": "r²SCAN", "program": "dft", "known_error": "In our tests its isomer shifts missed 27 measured ones by 0.12 mm/s on average, and its splittings were typically a quarter off, and too large for tin(II)."}, "notes": ["The parameters are for atoms at rest. Velocities are for the γ ray of 23.87 keV. They are calculated without the U, on the structure and in the magnetic order that r²SCAN+U gave. The splitting has the sign of eQVzz, for the excited level's tabulated quadrupole moment Q of −132 mb (Stone, IAEA, INDC(NDS)-0833, 2021).", "The hyperfine field rests on the calculated magnetic order, leaves out its orbital and dipolar parts, and isn't given as a value. At Sb in Pd₂MnSb it was 15% too large (Phys. Rev. C 13, OSTI 7362589).", "The isomer shift is against CaSnO₃ or SnO₂, from the density at the nucleus by a straight line that is fitted to the measured shifts of 27 sites. How well it ranks similar crystals hasn't been tested.", "Spin–orbit coupling is left out, which can move the gradients at and beside Sn. In our tests it moved some heavy elements' by next to nothing, and Bi's in Bi₂Se₃ by over half.", "The gradients are those of the magnetic state, whose order, uneven filling of the orbitals or slight distortion can give a site a gradient or an asymmetry that the structure's symmetry forbids.", "The remaining notes are on the crystal's structure and ground state.", "The gap in r²SCAN+U may be too narrow, but a U on Mo or W can also open a gap in a crystal that is really a metal.", "r²SCAN+U can choose the wrong magnetic order, or give one to a crystal that really has none.", "A U can give moments to a compound with one d electron that really has none, as it does the metal SrVO₃, and VO₂, whose ions really pair."], "caution": "The crystal's structure or ground state is in some doubt; see the notes after the results.", "structure": {"cell": {"a": 4.612, "c": 9.358}, "sites": [["Ga", "2a", 0, 0, 0], ["Sn", "2a", 0, 0, 0.334], ["Mo", "2a", 0, 0, 0.6672], ["O", "4c", 0.1885, 0.1885, 0.8338], ["O", "4c", 0.1989, 0.1989, 0.5057], ["O", "4c", 0.2032, 0.2032, 0.163]], "relaxed_in": "r²SCAN+U (U = 2.7 eV on Mo)", "starting_structure": "a calculated one from the Alexandria database"}, "values": {"sites": {"Sn": {"isomer_shift_mm_per_s": 0.2, "quadrupole_splitting_mm_per_s": -0.61, "Vzz_1e21_V_per_m2": 7.11, "asymmetry": 0.46, "Vzz_axis": "at right angles to c", "contact_hyperfine_field_T": null}}}, "ground_state": {"method": "r²SCAN+U", "program": "dft", "energy_above_hull_meV_per_atom": 14, "magnetic_order": "antiferromagnetic"}, "notes_on_the_results": {"notes": ["At Sn the calculation gives a contact hyperfine field of size 19.0 T.", "By Löwdin's projections, Sn's valence shell holds 0.82 s and 1.42 p electrons, of which the p orbital along the axis of Vzz holds 0.45 electrons, and the two across it 0.48 each on average. These counts move charge from anions to cations, so they compare only between sites with like neighbours, and to about 0.03 electron. In our tests an imbalance of under 0.2 electron followed the gradient poorly. In a few test crystals an s electron was worth about +3.6 mm/s of shift, and a p electron −0.4.", "The remaining notes are on the crystal's structure and ground state.", "The electrons with a U may settle in several states, and this is the lowest that a search found in this cell."]}, "run_times": {"this_property": ["r²SCAN single point (18 atoms, 75 k-points, spin-polarised): 39 s on 4 vCPUs (AMD EPYC).", "r²SCAN single point, 2 runs (18 atoms, 192 k-points, spin-polarised): 29 to 39 s each on 16 vCPUs (AMD EPYC).", "r²SCAN single point with electric field gradients (18 atoms, 192 k-points, spin-polarised): 20 s on 16 vCPUs (AMD EPYC).", "Together these used 26 vCPU-minutes."]}}